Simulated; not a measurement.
{"formula": "Mn2PtSe6", "space_group": "C2/m", "property": "band gap", "method": {"name": "HSE06, without phonons or spin–orbit coupling", "program": "dft", "known_error": "In our tests on 44 magnetic insulators of 3d metals, HSE06 missed the measured gap, mostly an edge of absorption, by 0.7 eV on average, and was usually too wide."}, "notes": ["Whether the gap is direct is judged in the zone of the magnetic cell, which is twice as large as the crystal's primitive cell and folds its bands.", "HSE06 can hold up moments and open a false gap in a compound that is really a metal, as many with one d electron or a mixed valence are.", "HSE06 with spin–orbit coupling isn't set up here for magnets.", "Spin–orbit coupling, which is left out, may change this gap.", "The remaining notes are on the crystal's structure and ground state.", "The ground state's band edges weren't searched for again with spin–orbit coupling, so its gap with that may be too wide. The ground state's two gaps alone don't show whether spin–orbit coupling has inverted the bands.", "r²SCAN+rVV10 can choose the wrong magnetic order, or give one to a crystal that really has none."], "caution": "The crystal's structure or ground state is in some doubt; see the notes after the results.", "structure": {"cell": {"a": 15.77, "b": 3.601, "c": 7.211, "beta": 104.14}, "sites": [["Mn", "4i", 0.3316, 0, 0.6649], ["Pt", "2a", 0, 0, 0], ["Se", "4i", 0.1641, 0, 0.0948], ["Se", "4i", 0.1696, 0, 0.5735], ["Se", "4i", 0.4939, 0, 0.7567]], "relaxed_in": "r²SCAN+rVV10", "starting_structure": "a calculated one from the Alexandria database"}, "values": {"band_gap_eV": 0.28, "gap_type": "indirect", "least_direct_gap_eV": 0.32, "band_gap_with_spin_orbit_eV": null}, "ground_state": {"method": "r²SCAN+rVV10", "program": "dft", "energy_above_hull_meV_per_atom": 21, "band_gap_eV": 0.19, "band_gap_with_spin_orbit_eV": 0.09, "magnetic_order": "antiferromagnetic"}, "notes_on_the_results": {"notes": ["The remaining notes are on the crystal's structure and ground state.", "Calculated moments can open a gap as narrow as this crystal's in one that is really a metal, as r²SCAN's do in TaSe₂, though a real gap may also be wider."]}, "run_times": {"this_property": ["HSE06 single point with band energies, 3 runs (18 atoms, 24 k-points, spin-polarised): from 2.7 min (bands at 11 k-points) to 3.1 min (bands at 10 k-points) on 16 vCPUs (AMD EPYC), summing to 8.5 min.", "PBEsol+U single point, 6 runs (18 atoms, 12 k-points, spin-polarised): 15 to 37 s each on 4 vCPUs (AMD EPYC), summing to 2.6 min.", "PBEsol+U search for the lowest filling of the orbitals (18 atoms, 12 k-points, spin-polarised, light settings): 47 s on 4 vCPUs (AMD EPYC).", "HSE06 single point with band energies (18 atoms, 24 k-points, bands at 8 k-points, spin-polarised): 20 min on 16 vCPUs (AMD EPYC).", "Together these used 7.8 vCPU-hours."]}}